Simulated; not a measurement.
{"formula": "Y3ScO6", "space_group": "R-3", "property": "lattice thermal conductivity", "of": {"temperature_K": 600}, "method": {"name": "the phonons' Boltzmann equation with three-phonon, four-phonon and isotope scattering, and wave-like tunnelling between branches, on forces from r²SCAN", "program": "The DFT code, phono3py 4.13 and FourPhonon 1.3, with our own scripts for the force constants", "known_error": "In our test of r²SCAN near 300 K on 44 crystals that are bonded in three dimensions, it lay typically 13% above single crystals' measured values and 50% above polycrystals', and one in ten was off by a factor of 2."}, "notes": ["Y and Sc are ordered here on sites with like surroundings, over which a real sample may mix them at random. The conductivity is the ordered model's. Scattering by disorder is left out, so the disordered alloy's may be several times lower, above all where it mixes unlike masses.", "The conductivity is a mean over directions, for the perfect lattice as it is at 0 K, whether or not that survives to this temperature.", "The force constants were fitted to the forces in 70 randomly displaced supercells, with Born charges found by perturbation theory with r²SCAN.", "The strongest bonds set the cubic forces' share, which says little of a loosely held atom.", "The carriers' medians are weighted by the heat that each mode carries, and that of the free path needn't be the product of the other two. These medians follow whichever modes still carry the heat, so more scattering can raise them.", "Branches are counted from the lowest at each wavevector.", "The phonons' mesh has 375 wavevectors, and a listed mode's share of the heat is that of all its equivalent wavevectors together. The modes nearest Γ also stand for the longer waves that the mesh misses, so their shares, and those of the lowest frequencies, depend on the mesh.", "Tunnelling between branches is in the conductivity, and is left out of the shares of the heat and of the medians. Tunnelling isn't calculated again for any figure in grains, with one isotope or without four-phonon scattering.", "The grains' walls are taken to scatter every phonon.", "Wavevectors q are in the reciprocal axes of the conventional cell.", "The remaining notes are on the crystal's structure and ground state.", "The gap in r²SCAN is typically 20 to 30% too narrow, by our tests."], "structure": {"cell": {"a": 9.444, "c": 10.956}, "sites": [["Y", "18f", 0.0412, 0.267, 0.2058], ["Sc", "3a", 0, 0, 0], ["Sc", "3b", 0, 0, 0.5], ["O", "18f", 0.0277, 0.1856, 0.8797], ["O", "18f", 0.0274, 0.2092, 0.4033]], "relaxed_in": "r²SCAN", "starting_structure": "a calculated one from the Materials Cloud three-dimensional crystals database, as copied in the data set Massive Atomic Diversity"}, "values": {"conductivity_W_per_m_K": 6.0, "conductivity_by_axis_W_per_m_K": {"a": 6.2, "b": 6.2, "c": 5.5}, "isotopically_pure_conductivity_W_per_m_K": 6.0, "conductivity_in_100_nm_grains_W_per_m_K": 4.1, "lattice_thermal_diffusivity_mm2_per_s": 2.2, "isochoric_heat_capacity_MJ_per_m3_K": 2.76, "heat_carriers": {"median_free_path_nm": 41, "median_speed_km_per_s": 3.5, "median_lifetime_ps": 10, "percent_of_heat_capacity_that_carries_half_the_heat": 0.5}, "frequency_below_which_heat_is_carried_cm-1": {"50%": 70, "90%": 159}, "percent_of_heat_by_frequency_cm-1": {"0 to 25": 5, "25 to 50": 25, "50 to 75": 31, "75 to 100": 14, "100 to 125": 9, "125 to 150": 5, "150 to 175": 3, "175 to 200": 2, "200 to 225": 2, "over 225": 4}, "percent_of_heat_by_branch": {"1": 26, "2": 31, "3": 23, "4": 3, "5": 3, "6": 1, "7 to 60": 13}, "modes_that_carry_the_most_heat": [{"branch": 3, "at": "q = (1/5, 0, 0)", "equivalent_wavevectors": 6, "frequency_cm-1": 60, "speed_km_per_s": 7.2, "lifetime_ps": 15, "percent_of_heat": 6.6}, {"branch": 2, "at": "q = (1/5, 0, 0)", "equivalent_wavevectors": 6, "frequency_cm-1": 35, "speed_km_per_s": 4.2, "lifetime_ps": 38, "percent_of_heat": 5.8}, {"branch": 3, "at": "q = (0, 1/5, 1/5)", "equivalent_wavevectors": 6, "frequency_cm-1": 73, "speed_km_per_s": 7.0, "lifetime_ps": 12, "percent_of_heat": 4.3}, {"branch": 1, "at": "q = (1/5, 0, 0)", "equivalent_wavevectors": 6, "frequency_cm-1": 28, "speed_km_per_s": 3.5, "lifetime_ps": 40, "percent_of_heat": 4.2}, {"branch": 2, "at": "q = (1/5, 0, 1/5)", "equivalent_wavevectors": 6, "frequency_cm-1": 42, "speed_km_per_s": 4.1, "lifetime_ps": 28, "percent_of_heat": 3.3}, {"branch": 3, "at": "q = (1/5, 0, 1/5)", "equivalent_wavevectors": 6, "frequency_cm-1": 72, "speed_km_per_s": 6.9, "lifetime_ps": 9.8, "percent_of_heat": 3.3}, {"branch": 1, "at": "q = (0, 0, 1/5)", "equivalent_wavevectors": 2, "frequency_cm-1": 22, "speed_km_per_s": 3.6, "lifetime_ps": 92, "percent_of_heat": 2.6}, {"branch": 2, "at": "q = (0, 0, 1/5)", "equivalent_wavevectors": 2, "frequency_cm-1": 22, "speed_km_per_s": 3.6, "lifetime_ps": 92, "percent_of_heat": 2.6}], "heat_capacity_weighted_anharmonic_linewidth_percent_of_frequency": 3.2, "cubic_forces_at_classical_thermal_displacements_percent_of_harmonic": 19, "four_phonon_percent_of_heat_carrying_phonons_scattering": 4, "tunnelling_percent_of_conductivity": 12}, "ground_state": {"method": "r²SCAN", "program": "dft", "energy_above_hull_meV_per_atom": 0, "magnetic_order": "none"}, "notes_on_the_results": {"notes": ["The conductivity would be 4% higher without four-phonon scattering, and unchanged in the relaxation-time approximation.", "Our own correction for the longest sound waves, which phono3py's mesh samples poorly, gives 15% of the conductivity.", "A separate calculation of its harmonic spectrum, by frozen waves, found no imaginary mode at its own wavevectors."]}, "run_times": {"this_property": ["Drawing of randomly displaced supercells: 2 s on 4 vCPUs (Intel Xeon).", "r²SCAN single point, 68 runs: from 8 s (60 atoms, 2×2×2 k-mesh) to 69 s (100 atoms, 2×2×2 k-mesh) on 16 vCPUs, summing to 32 min.", "r²SCAN single point, 6 runs (60 atoms, 4 k-points): 30 to 41 s each on 4 vCPUs (Intel Xeon), summing to 3.6 min.", "r²SCAN DFPT permittivity and Born charges with their ground state (20 atoms, 54 k-points): 43 s on 16 vCPUs (AMD EPYC).", "phono3py and FourPhonon, phonon Boltzmann transport with three-phonon scattering and randomly sampled four-phonon processes, after a fit of force constants to given forces (20 atoms, 375 three-phonon q-points): 2.6 min on 16 vCPUs (AMD EPYC).", "Together these used 9.7 vCPU-hours."]}}